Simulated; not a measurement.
{"formula": "C7H6Cu2I2N2", "space_group": "P2_1/c", "property": "electric field gradients and quadrupole couplings", "method": {"name": "r²SCAN+rVV10", "program": "dft", "known_error": "In our tests on 74 crystals, 83 quadrupole couplings of various elements lay typically 10% from the measured ones, and within 25% four times in five, though small ones can be far off."}, "notes": ["The gradients are for atoms at rest. Vzz is the tensor's principal value of largest size. A coupling is the size of eQVzz/h, for the isotope's tabulated quadrupole moment Q (Stone, IAEA, INDC(NDS)-0833, 2021). A site's number counts its element's sites in the structure's order.", "Spin–orbit coupling is left out, which can move the gradients at and beside I. In our tests it moved some heavy elements' by next to nothing, and Bi's in Bi₂Se₃ by over half.", "Our tests had no ²H, and no ¹⁴N in a molecule. Where water or a CH₃, NH₃ or NH₄ group turns, a measured coupling is an average, and can be far smaller.", "The remaining notes are on the crystal's structure and ground state.", "r²SCAN binds monovalent Cu in halides too weakly against divalent Cu and the metal, by 0.3 to 0.5 eV for each Cu atom in our tests against measurement. So it makes the real CuCl, CuBr and CuI unstable, and halides with less Cu too stable.", "r²SCAN+rVV10 puts Cu's and Ag's filled d levels too high, so such a compound's gap is typically 0.6 to 1.1 eV too narrow, and can close."], "caution": "Some of these results are doubtful; see the notes after them.", "structure": {"cell": {"a": 15.566, "b": 4.035, "c": 16.9, "beta": 110.39}, "sites": [["Cu", "4e", 0.0795, 0.0977, 0.2345], ["Cu", "4e", 0.1761, 0.5946, 0.2113], ["C", "4e", 0.1758, 0.6303, 0.549], ["C", "4e", 0.3082, 0.6538, 0.1159], ["C", "4e", 0.3138, 0.6965, 0.5426], ["C", "4e", 0.3842, 0.4962, 0.173], ["C", "4e", 0.3937, 0.699, 0.5236], ["C", "4e", 0.4644, 0.4971, 0.1549], ["C", "4e", 0.469, 0.6467, 0.0816], ["N", "4e", 0.2204, 0.6988, 0.1176], ["N", "4e", 0.2281, 0.5633, 0.5018], ["H", "4e", 0.1056, 0.5486, 0.5315], ["H", "4e", 0.2086, 0.0657, 0.9469], ["H", "4e", 0.3803, 0.1214, 0.7293], ["H", "4e", 0.3972, 0.5847, 0.4668], ["H", "4e", 0.467, 0.1382, 0.4302], ["H", "4e", 0.4751, 0.6225, 0.8019], ["I", "4e", 0.006, 0.1003, 0.3618], ["I", "4e", 0.2515, 0.1169, 0.3167]], "relaxed_in": "r²SCAN+rVV10", "starting_structure": "a measured one from the Crystallography Open Database"}, "values": {"sites": {"Cu1": {"Vzz_1e21_V_per_m2": -1.0, "asymmetry": 0.59, "Vzz_axis": "at 21° to its shortest bond (to I)", "isotope": "63Cu", "quadrupole_coupling_size_MHz": 5.3, "highest_NQR_line_MHz": 2.8}, "Cu2": {"Vzz_1e21_V_per_m2": -7.56, "asymmetry": 0.15, "Vzz_axis": "towards a neighbouring N", "isotope": "63Cu", "quadrupole_coupling_size_MHz": 40.2, "highest_NQR_line_MHz": 20.2}, "C1": {"Vzz_1e21_V_per_m2": -2.27, "asymmetry": 0.35}, "C2": {"Vzz_1e21_V_per_m2": -2.3, "asymmetry": 0.13}, "C3": {"Vzz_1e21_V_per_m2": -2.72, "asymmetry": 0.21}, "C4": {"Vzz_1e21_V_per_m2": 2.58, "asymmetry": 0.26}, "C5": {"Vzz_1e21_V_per_m2": 2.17, "asymmetry": 0.39}, "C6": {"Vzz_1e21_V_per_m2": 2.74, "asymmetry": 0.03}, "C7": {"Vzz_1e21_V_per_m2": 2.7, "asymmetry": 0.06}, "N1": {"Vzz_1e21_V_per_m2": -4.57, "asymmetry": 0.72, "isotope": "14N", "quadrupole_coupling_size_MHz": 2.26, "highest_NQR_line_MHz": 2.1}, "N2": {"Vzz_1e21_V_per_m2": -5.73, "asymmetry": 0.16, "isotope": "14N", "quadrupole_coupling_size_MHz": 2.83, "highest_NQR_line_MHz": 2.24}, "H1": {"Vzz_1e21_V_per_m2": 2.89, "asymmetry": 0.09, "isotope": "2H", "quadrupole_coupling_size_MHz": 0.2, "highest_NQR_line_MHz": 0.154}, "H2": {"Vzz_1e21_V_per_m2": 3.45, "asymmetry": 0.15, "isotope": "2H", "quadrupole_coupling_size_MHz": 0.238, "highest_NQR_line_MHz": 0.187}, "H3": {"Vzz_1e21_V_per_m2": 2.87, "asymmetry": 0.06, "isotope": "2H", "quadrupole_coupling_size_MHz": 0.198, "highest_NQR_line_MHz": 0.152}, "H4": {"Vzz_1e21_V_per_m2": 2.9, "asymmetry": 0.07, "isotope": "2H", "quadrupole_coupling_size_MHz": 0.201, "highest_NQR_line_MHz": 0.154}, "H5": {"Vzz_1e21_V_per_m2": 2.89, "asymmetry": 0.06, "isotope": "2H", "quadrupole_coupling_size_MHz": 0.2, "highest_NQR_line_MHz": 0.153}, "H6": {"Vzz_1e21_V_per_m2": 2.87, "asymmetry": 0.06, "isotope": "2H", "quadrupole_coupling_size_MHz": 0.199, "highest_NQR_line_MHz": 0.152}, "I1": {"Vzz_1e21_V_per_m2": 15.4, "asymmetry": 0.36, "isotope": "127I", "quadrupole_coupling_size_MHz": 257, "highest_NQR_line_MHz": 75.2}, "I2": {"Vzz_1e21_V_per_m2": 29.6, "asymmetry": 0.83, "isotope": "127I", "quadrupole_coupling_size_MHz": 492, "highest_NQR_line_MHz": 134}}}, "ground_state": {"method": "r²SCAN+rVV10", "program": "dft", "energy_above_hull_meV_per_atom": 178, "magnetic_order": "none"}, "notes_on_the_results": {"notes": ["By Löwdin's projections, Cu1's d orbitals hold 9.90 electrons, and dxy + dx²−y² − (dxz + dyz)/2 − dz² is +0.03, with z along the axis of Vzz; Cu2's d orbitals hold 9.86 electrons, and dxy + dx²−y² − (dxz + dyz)/2 − dz² is +0.01, with z along the axis of Vzz. These counts move charge from anions to cations, so they compare only between sites with like neighbours, and to about 0.03 electron. A positive imbalance makes Vzz more positive, but uneven p orbitals, which aren't counted, often outweigh it.", "Where the asymmetry is near 1, Vzz's sign and axis say little.", "The remaining notes are on the crystal's structure and ground state.", "Its volume ends 6% smaller than in the measured structure from which it began. The calculation leaves out thermal and zero-point expansion."]}, "run_times": {"this_property": ["r²SCAN+rVV10 single point with electric field gradients (76 atoms, 40 k-points): 76 s on 16 vCPUs (Intel Xeon).", "r²SCAN+rVV10 single point (76 atoms, 40 k-points): 1.8 min on 16 vCPUs (Intel Xeon).", "Together these used 49 vCPU-minutes."]}}